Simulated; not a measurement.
{"formula": "NiPt9Zn2", "space_group": "P4/mmm", "property": "magnetocrystalline anisotropy and orbital moments", "method": {"name": "r²SCAN with spin–orbit coupling, in the projected form, by second variation, summed by tetrahedra", "program": "dft", "known_error": "On 20 ferromagnetic metals in our tests, given their measured structures and orders, it had the measured easy direction for 16 and the anisotropy constant within a factor of two for 10, but another order can reverse its sign. r²SCAN has no unique form for spins that can tilt. On 60 random magnets with small cells, in the DFT code but with smearing, older PAW data and coarser k-meshes, the spin–orbit part in its multicollinear form, which we trust less, differed from the projected form's by a median of 21%, and had the other sign for 6. In the projected form, second variation came within 10% of self-consistent runs for 56 of the 58 of those that had both."}, "notes": ["In the calculated order, spins are opposed in all of the Ni–Ni pairs at 3.89 Å and in none at 5.50 Å. The real crystal's pattern can be another.", "With so heavy an element, second variation can be a third off a self-consistent result.", "The anisotropy is for 0 K, and includes the dipolar energy. We haven't tested the orbital moments against measurements.", "The remaining notes are on the crystal's structure and ground state.", "r²SCAN can give a metal moments that are too large, or that the real one lacks, and can choose the wrong order."], "values": {"anisotropy_constant_MJ_per_m3": -1.13, "anisotropy_energy_meV_per_magnetic_atom": -1.2, "easy_plane_at_right_angles_to": "c", "direction_is_clear_of_the_k_point_error": true, "orbital_moments_μB": {"spins along c": {"Ni": 0.04}, "spins along a": {"Ni": 0.048}}}, "structure": {"cell": {"a": 3.887, "c": 11.604}, "sites": [["Ni", "1a", 0, 0, 0], ["Pt", "1c", 0.5, 0.5, 0], ["Pt", "2e", 0, 0.5, 0.5], ["Pt", "2h", 0.5, 0.5, 0.332], ["Pt", "4i", 0, 0.5, 0.1637], ["Zn", "2g", 0, 0, 0.3326]], "relaxed_in": "r²SCAN", "starting_structure": "a calculated one from the Alexandria database"}, "ground_state": {"method": "r²SCAN", "program": "dft", "energy_above_hull_meV_per_atom": 2, "magnetic_order": "antiferromagnetic"}, "notes_on_the_results": {"notes": ["Spin–orbit coupling is added to the collinear state by second variation. In r²SCAN the spin moments within atomic spheres are Ni ±1.00 μB.", "The spins lie in the plane at right angles to c. Along c they cost 1.23 meV per magnetic atom more, so K = −1.13 MJ/m³, to within about 0.19 from the k-points and how they are summed.", "In meV per magnetic atom, the energy along a less that along c is made of −0.81 from spin–orbit coupling in second variation with smearing, −0.43 from removing the smearing and +0.00 from the dipolar fields between the atoms (without a sample's shape). Half the change in each element's spin–orbit energy is Ni +0.28, Pt −0.91, Zn −0.02. That splits what two elements cause together equally between them, and would add up to the first part if second order were exact. The shares leave out what removing the smearing adds, so they are at best a rough guide to which element causes the anisotropy.", "Orbital moments are means over a site's atoms, projected on orthogonalised (Löwdin) atomic orbitals, in second variation, and positive where parallel to the atom's spin.", "The dipolar part is summed over the spin density of the run without spin–orbit coupling. It leaves out each atom's field on itself, taking an atom to be all the points that lie nearest to it.", "In its projected form, r²SCAN sees the spin density only along the direction that is being tested, so a tilt of the spins away from that direction has no exchange field.", "By the DFT code's own check, the state without spin–orbit coupling may be unstable. No lower one was sought, and it could have another anisotropy.", "The finest k-mesh has 3,969 points. The directions' energies are summed on it by tetrahedra, which have no smearing but converge more slowly with the k-mesh. The density, the spin and orbital moments and the elements' shares have a Gaussian smearing of 0.1 eV. The PAW data and the cutoff, of 627 eV, are the defaults of the DFT code."]}, "run_times": {"this_property": ["r²SCAN single point (24 atoms, 147 k-points, spin-polarised): 52 s on 8 vCPUs (Intel Xeon).", "NumPy and SciPy, dipolar sum over the spin density: 13 s on 8 vCPUs (Intel Xeon).", "r²SCAN single point with force-theorem magnetic anisotropy, continued from the converged state, 2 runs (24 atoms, 147 k-points, spin-polarised): 12 min (1,176-point k-mesh for the non-self-consistent bands) and 21 min (3,969-point k-mesh for the non-self-consistent bands) on 8 vCPUs (Intel Xeon).", "Together these used 4.5 vCPU-hours."]}}